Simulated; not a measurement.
{"formula": "PbZrO4", "space_group": "I4_1/a", "property": "point defect", "of": {"defect": "O vacancy"}, "method": {"name": "r²SCAN supercell at one k-point, searched from several starting structures in PBEsol, corrected for its size, and set against HSE06's band edges", "program": "VASP 6.6.1, with our DFT code for the band edges and the permittivity, and pydefect 0.10.1 for the correction", "known_error": "Seven anion vacancies' levels were 0.6 eV from measured ones on average; formation energies were 0.5 eV off for Schottky and Frenkel pairs, nearly all in halides, and a like calculation of neutral oxygen vacancies was 0.8 eV off."}, "notes": ["In such a compound of Pb, HSE06's gap may be too wide as well as too narrow, and the levels' depths err with it. The edges' error also passes into the formation energies of charged states, and of those with a shallow or localised carrier.", "The remaining notes are on the crystal's structure and ground state.", "The gap in r²SCAN is typically 20 to 30% too narrow, by our tests."], "caution": "Some of these results are doubtful; see the notes after them.", "structure": {"origin_choice": 2, "cell": {"a": 5.209, "c": 10.763}, "sites": [["Pb", "4a", 0, 0.25, 0.125], ["Zr", "4b", 0, 0.25, 0.625], ["O", "16f", 0.2166, 0.0267, 0.7816]], "relaxed_in": "r²SCAN", "starting_structure": "a calculated one from the Open Quantum Materials Database"}, "values": {"host_band_gap_eV": 2.97, "stable_charges": [2, 0], "further_charges_may_be_stable": true, "transition_levels": [{"charges": "+2/0", "above_valence_band_eV": 2.1, "below_conduction_band_eV": 0.88}], "formation_energy_with_fermi_level_at_valence_band_top_eV": {"+2": -2.88, "+1": -0.48, "0": 1.31}, "formation_energy_with_fermi_level_in_mid_gap_eV": 0.09, "growth_for_these_energies": {"chemical_potentials_from_elements_at_0_K_eV": {"O": -0.26}, "in_equilibrium_with": ["the phases into which the crystal would decompose, in its place", "solid PbO₂ from the Materials Project", "solid Pb₃O₄ from the Materials Project"]}, "capture_of_a_carrier": {"charge_before": 0, "captures": "hole", "zero_phonon_line_eV": 1.79, "relaxation_energy_eV": 0.8, "mean_phonon_energy_meV": 38, "huang_rhys_factor": null, "classical_barrier_to_nonradiative_capture_eV": 0.31, "emission_peak_if_radiative_eV": 0.99, "emission_width_at_300_K_eV": 0.52}}, "ground_state": {"method": "r²SCAN", "program": "our DFT code", "energy_above_hull_meV_per_atom": 47, "magnetic_order": "none"}, "notes_on_the_results": {"notes": ["Charges from +2 to 0 were calculated, in a supercell of 60 atoms whose images lie 9.8 Å apart. There, at one mean-value k-point, away from Γ, VASP relaxed six defect structures with PBEsol, and then, with r²SCAN, the best at each charge that the defect held. A relaxation stops, often at its first step in the second functional, once it is predicted to gain under 4 meV more in the first or 8 meV in the second, and that gain is counted. One that runs out of steps may have up to 50 meV left. The size correction (after Kumagai and Oba) uses a static permittivity taken as 172 to 197 by axis. In our DFT code's perturbation theory with r²SCAN a polar vibration is too near zero in frequency to fix the permittivity, and that vibration is taken as real and very soft.", "Aligned by the mean electrostatic potential, HSE06's valence-band top lies 0.67 eV below r²SCAN's, and its conduction-band bottom 0.26 eV above r²SCAN's, whose gap is 2.05 eV with the supercell's settings. These values leave out spin–orbit coupling, which widens the ground state's gap by 0.02 eV. Unless it is said below, a deep level stays put while those edges move, so its depth changes by that edge's shift.", "The level (+2/0) takes more than one electron at once (negative U), and there the charge +1 lies 0.30 eV higher.", "At a charge of +2, its nearest Pb (at first 2.09 Å away) moves about 0.15 Å outwards, its 2 nearest Zr (at first 2.13 to 2.34 Å away) move about 0.2 Å outwards, and its nearest O (at first 2.45 Å away) moves about 0.4 Å inwards. At a charge of 0, its nearest Pb (at first 2.09 Å away) moves about 0.35 Å inwards, its 2 nearest Zr (at first 2.13 to 2.34 Å away) move about 0.25 Å outwards, and its nearest O (at first 2.45 Å away) moves about 0.45 Å inwards.", "By these energies the crystal can't form from O₂ at 1000 K and 1 bar (−1.10 eV for O), so, of the growths that its competing phases allow, the one that needs the least of that gas is taken, whether or not it is the best. These energies put the crystal 47 meV per atom above its competing phases of other formulas, so it is taken as level with them, which narrows the chemical potentials' range or fixes them.", "At a charge of 0 the defect can capture a hole from the valence-band top, which frees 1.79 eV. The atoms then move, by 6.5 amu^½ Å in mass-weighted distance, and give 0.80 eV to phonons, so the emission peaks at 0.99 eV. Of that relaxation, 0.28 eV is the correction for the cell's size, mostly for the ions' polarisation beyond it. The motion and its forces are only those within the cell. By the forces that set off that motion, the phonons' mean energy is 38 meV, and so the Huang–Rhys factor is 21. That makes the band 0.41 eV wide at half its height in the cold, and 0.52 eV at 300 K. The two states' parabolas cross 0.31 eV up, which is the classical barrier to capture without light. Any error in HSE06's gap passes into these energies. This capture is at the level (+1/0), 1.79 eV above the valence-band top and 1.18 eV below the conduction-band bottom. That isn't among the levels above, since the state at a charge of +1 misses being stable by 0.30 eV where it comes nearest. In that state, with one unpaired electron and 64% of the atoms' spin on one Pb and three O, its nearest Pb (at first 2.09 Å away) moves about 0.05 Å outwards, its 2 nearest Zr (at first 2.13 to 2.34 Å away) move about 0.25 Å outwards, and its nearest O (at first 2.45 Å away) moves about 0.45 Å inwards. Stiff modes rule the phonons' mean energy, and far softer ones the atoms' motion, so that Huang–Rhys factor can't be trusted. In our tests in GaN, this method's emission peaks were 0.15 to 0.9 eV too low.", "No run was made at a negative charge, since the search stops where PBEsol shows no level of the defect's own for more electrons, so such a state isn't ruled out.", "With the Fermi level less than 1.44 eV above the valence-band top its energy is below zero, so it would form until it had pushed the Fermi level back."]}, "run_times": {"this_property": ["Our DFT code, r²SCAN single point (12 atoms, 75 k-points): 10 s on 4 vCPUs (Intel Xeon 6975P-C).", "Our DFT code, HSE06 single point (12 atoms, 75 k-points): 20 s on 16 vCPUs (AMD EPYC).", "Our DFT code, r²SCAN single point with band energies (12 atoms, 128 k-points, bands at 4 k-points): 8 s on 4 vCPUs (AMD EPYC).", "Our DFT code, r²SCAN DFPT Γ-point phonons, permittivity and Born charges with their ground state (12 atoms, 5×5×5 k-mesh, further k-points of its own for the field's response): 4 s on one H100 GPU.", "Our DFT code, r²SCAN DFPT Γ-point phonons with their ground state (12 atoms, 432 k-points): 5 s on one H100 GPU.", "pydefect, finite-size charge corrections, 8 runs: 2 to 3 s each on 4 vCPUs (AMD EPYC), summing to 23 s.", "Its runs, timed or not, include those on the perfect crystal, and any on an element, but not those behind its hull of competing phases."]}}